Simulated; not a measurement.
{"formula": "SnVF2", "space_group": "C2/m", "property": "phonon spectrum", "method": {"name": "harmonic phonons by finite displacements in r²SCAN+U+rVV10", "program": "Our DFT code for the forces and phonopy 4.13 for the interpolation, with our own scripts for the force constants and sums", "known_error": "In our tests of r²SCAN, 11 of 136 crystals with a measured structure had an imaginary mode, and in 7 crystals whose lowest mode was at 20i to 73i cm⁻¹, VASP's lay within 9 cm⁻¹ of it."}, "notes": ["The force constants are from frozen waves at 12 distinct wavevectors, on a superlattice that is at least 10 Å across.", "The electrons are smeared by 0.15 eV, which weakens any anomaly that comes from the Fermi surface.", "The zone's boundary is listed only where a wave doubles the cell.", "r²SCAN can invent an imaginary mode in a magnetic metal: in our test it gave a stable ferromagnet (hcp Co) a large one, in two programs.", "The k-points can move a metal's low modes far: in our tests a denser mesh raised one by half in one metal, and made a large imaginary one real in another.", "The dispersion's lines are in the reciprocal axes of the conventional cell, and run from Γ up to the wave that doubles the primitive cell. A point with * is interpolated, which is least sure for the lowest branches, and can make a real mode imaginary.", "A negative frequency is an imaginary one.", "Wavevectors q are in the reciprocal axes of the conventional cell.", "The values leave out spin–orbit coupling.", "The remaining notes are on the crystal's structure and ground state.", "A non-collinear magnetic order, of which none was calculated, may be lower.", "r²SCAN+U+rVV10 can choose the wrong magnetic order, or give one to a crystal that really has none.", "With a U, an order of the d orbitals can distort a crystal far more than it really does."], "caution": "Some of these results are doubtful; see the notes after them.", "structure": {"cell": {"a": 5.451, "b": 3.22, "c": 8.767, "beta": 102.74}, "sites": [["Sn", "2a", 0, 0, 0], ["V", "2d", 0, 0.5, 0.5], ["F", "4i", 0.2036, 0, 0.6148]], "relaxed_in": "r²SCAN+U+rVV10 (U = 1 eV on V)", "starting_structure": "a calculated one from the Alexandria database"}, "values": {"has_imaginary_modes": true, "most_imaginary_frequency_cm-1": -29, "most_imaginary_at": "q = (1/2, 1/2, 0)", "highest_frequency_cm-1": 469, "optical_frequencies_at_gamma_cm-1": [4, 6, 52, 342, 344, 350, 402, 415, 423], "frequencies_at_zone_boundary_cm-1": {"q = (1/2, 1/2, 0)": [-29, 33, 66, 108, 162, 261, 285, 320, 365, 401, 405, 434], "q = (1/2, 1/2, 1/2)": [-29, 33, 66, 109, 162, 260, 286, 320, 365, 401, 405, 434], "q = (0, 0, 1/2)": [2, 4, 4, 5, 34, 39, 342, 344, 350, 402, 415, 423], "q = (1, 0, 0)": [29, 35, 62, 114, 154, 232, 295, 322, 359, 398, 406, 424], "q = (1, 0, 1/2)": [29, 35, 62, 113, 154, 233, 294, 322, 359, 398, 406, 425]}, "dispersion_cm-1": {"(ζ, 0, 0)": {"ζ = 0": [0, 0, 0, 4, 6, 52, 342, 344, 350, 402, 415, 423], "ζ = 1/4*": [-10, 41, 45, 47, 63, 84, 345, 346, 350, 403, 413, 431], "ζ = 1/2*": [24, 52, 60, 71, 112, 144, 344, 345, 360, 379, 410, 456], "ζ = 3/4*": [27, 50, 69, 94, 142, 195, 319, 332, 362, 383, 407, 448], "ζ = 1": [29, 35, 62, 114, 154, 232, 295, 322, 359, 398, 406, 424]}, "(0, ζ, 0)": {"ζ = 0": [0, 0, 0, 4, 6, 52, 342, 344, 350, 402, 415, 423], "ζ = 1/4*": [24, 32, 46, 61, 81, 154, 334, 348, 358, 383, 412, 458], "ζ = 1/2*": [-17, 61, 81, 93, 163, 244, 299, 343, 359, 392, 404, 447], "ζ = 2/3": [-28, 69, 70, 104, 198, 233, 310, 318, 348, 408, 409, 414], "ζ = 3/4*": [-21, 59, 68, 104, 204, 212, 309, 321, 348, 397, 413, 418], "ζ = 1": [29, 35, 62, 114, 154, 232, 295, 322, 359, 398, 406, 424]}, "(0, 0, ζ)": {"ζ = 0": [0, 0, 0, 4, 6, 52, 342, 344, 350, 402, 415, 423], "ζ = 1/8*": [1, 1, 4, 5, 10, 51, 342, 344, 350, 402, 415, 423], "ζ = 1/4*": [2, 2, 4, 5, 20, 48, 342, 344, 350, 402, 415, 423], "ζ = 3/8*": [2, 3, 4, 5, 28, 44, 342, 344, 350, 402, 415, 423], "ζ = 1/2": [2, 4, 4, 5, 34, 39, 342, 344, 350, 402, 415, 423]}}, "density_of_states": {"bin_width_cm-1": 25, "percent_of_modes": [4, 11, 11, 5, 4, 2, 4, 2, 2, 2, 1, 2, 5, 10, 9, 7, 10, 4, 4], "percent_imaginary": 2.0}, "mean_frequency_cm-1": null, "zero_point_energy_meV_per_atom": null, "vibrational_entropy_J_per_K_mol_atoms": null, "isochoric_heat_capacity_J_per_K_mol_atoms": null}, "ground_state": {"method": "r²SCAN+U+rVV10", "program": "our DFT code", "energy_above_hull_meV_per_atom": 268, "magnetic_order": "antiferromagnetic"}, "notes_on_the_results": {"notes": ["The imaginary modes weren't calculated again with more k-points, although too few can make one where the bands are steep.", "There are imaginary modes at 4 of the 12 wavevectors that were calculated. The lowest calculated mode is 29i cm⁻¹ at q = (1/2, 1/2, 0). It has 100% of its kinetic energy on Sn. Sn moves furthest. So the crystal, as calculated, would distort at 0 K, unless zero-point motion prevents it. Heat can make such a structure stable, which harmonic phonons can't show.", "The sums over the modes don't count as values, since they need every mode to be real. With every imaginary mode, which is 2.0% of all, taken as a real one of the same size, the sums over the zone give a mean frequency of 232 cm⁻¹, a zero-point energy of 43.2 meV per atom, and at 298 K an entropy of 33.6 and a heat capacity of 21.7 J/(K·mol of atoms). The lowest gap in the spectrum runs from 261 to 285 cm⁻¹.", "It's calculated as a metal, without LO–TO splitting, so if the real crystal has a gap, the top of each band of modes may be too low.", "The forces are those of its calculated antiferromagnetic order at 0 K.", "Its d or f orbitals are ordered, and how its modes split depends on which of their states the search found.", "The remaining notes are on the crystal's structure and ground state.", "The crystal's relaxation began in space group R-3m with 4 atoms in the primitive cell, and didn't keep that symmetry.", "The crystal comes out as a metal with its U, which suits insulators: a U favours moments, and an order of charges or orbitals that would open a gap can be missed."]}, "run_times": {"this_property": ["Our DFT code, r²SCAN+U+rVV10 single point, 70 runs (spin-polarised): from 21 s (8 atoms, 972 k-points) to 12 min (48 atoms, 162 k-points) on 16 vCPUs, summing to 3.7 h.", "Our DFT code, r²SCAN+U+rVV10 single point, 3 runs (48 atoms, 162 k-points, spin-polarised): 3.2 to 4.8 min each on 32 vCPUs (Intel Xeon), summing to 11 min.", "phonopy, phonon spectrum and thermal properties from given force constants (4 atoms): 1 s on 4 vCPUs (Intel Xeon).", "phonopy, phonon density of states from given force constants (4 atoms): 1 s on 4 vCPUs (Intel Xeon).", "phonopy, phonon dispersion from given force constants (4 atoms): 1 s on 4 vCPUs (Intel Xeon).", "Together these used 65 vCPU-hours."]}}